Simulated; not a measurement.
{"formula": "CaZnO2", "space_group": "P3_121", "property": "electric field gradients and quadrupole couplings", "method": {"name": "r²SCAN", "program": "dft", "known_error": "In our tests on 74 crystals, 83 quadrupole couplings of various elements lay typically 10% from the measured ones, and within 25% four times in five, though small ones can be far off."}, "notes": ["The gradients are for atoms at rest. Vzz is the tensor's principal value of largest size. A coupling is the size of eQVzz/h, for the isotope's tabulated quadrupole moment Q (Stone, IAEA, INDC(NDS)-0833, 2021).", "The remaining notes are on the crystal's structure and ground state.", "The gap in r²SCAN is typically 20 to 30% too narrow, by our tests."], "caution": "The crystal's structure or ground state is in some doubt; see the notes after the results.", "structure": {"cell": {"a": 5.466, "c": 6.373}, "sites": [["Ca", "3a", 0.355, 0, "1/3"], ["Zn", "3b", 0.395, 0, "5/6"], ["O", "6c", 0.0662, 0.6669, 0.9332]], "relaxed_in": "r²SCAN", "starting_structure": "a calculated one from the Alexandria database"}, "values": {"sites": {"Ca": {"Vzz_1e21_V_per_m2": 4.13, "asymmetry": 0.65, "isotope": "43Ca", "quadrupole_coupling_size_MHz": 4.07, "highest_NQR_line_MHz": 0.834}, "Zn": {"Vzz_1e21_V_per_m2": -5.47, "asymmetry": 0.64, "Vzz_axis": "at 29° to its shortest bond (to O)", "isotope": "67Zn", "quadrupole_coupling_size_MHz": 16.1, "highest_NQR_line_MHz": 4.53}, "O": {"Vzz_1e21_V_per_m2": 5.68, "asymmetry": 0.38, "isotope": "17O", "quadrupole_coupling_size_MHz": 3.52, "highest_NQR_line_MHz": 1.03}}}, "ground_state": {"method": "r²SCAN", "program": "dft", "energy_above_hull_meV_per_atom": 92, "magnetic_order": "none"}, "notes_on_the_results": {"notes": ["The remaining notes are on the crystal's structure and ground state.", "Another structure of this formula, one built by analogy with a form of SrZnO₂, in space group Pnma, lies 58 meV per atom below the crystal."]}, "run_times": {"this_property": ["r²SCAN single point with electric field gradients (12 atoms, 288 k-points): 17 s on 4 vCPUs (AMD EPYC)."]}}